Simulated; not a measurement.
{"formula": "Y3Ir2", "space_group": "I4/mcm", "property": "surface energy and work function", "of": {"face": "(1 1 0)", "terminations": ["2 Ir (out of YIr2), with 4 Y at 0.70 Å, 4 Y at 0.79 Å and Y8Ir10 at 2.45 Å beneath it as cut", "Ir, with Y (out of YIr2) at 0.86 Å and 2 Ir at 1.32 Å beneath it as cut"]}, "method": {"name": "r²SCAN on a slab", "program": "dft", "known_error": "In our r²SCAN tests, work functions were 0.2 eV too low on average and up to 0.7 (37 faces of 16 crystals), and five elements' mean surface energies within 21% of measurement; compounds' are untested."}, "notes": ["The surface stress is rough: in our test on one face of a metal, it went from 0.8 to 1.9 N/m with the mesh and the thickness.", "The cut isn't flat, but goes round some atoms.", "The slab's two sides differ, so its energy and stress are their means, and any pair of numbers is in the order of the terminations.", "The slab is bare and stoichiometric. A learned potential (PET-OMat) chose its cut and starting positions, from which r²SCAN relaxed it, with its middle held. A reconstruction may have been missed, and no other thickness was tried.", "The values leave out spin–orbit coupling."], "caution": "Some of these results are doubtful; see the notes after them.", "structure": {"cell": {"a": 11.236, "c": 25.142}, "sites": [["Y", "4b", 0, 0.5, 0.25], ["Y", "8g", 0, 0.5, 0.1129], ["Y", "8h", 0.15, 0.65, 0], ["Y", "32m", 0.075, 0.2041, 0.0716], ["Y", "32m", 0.0798, 0.2107, 0.3061], ["Ir", "4a", 0, 0, 0.25], ["Ir", "4c", 0, 0, 0], ["Ir", "8f", 0, 0, 0.1336], ["Ir", "8h", 0.4039, 0.9039, 0], ["Ir", "16l", 0.1544, 0.6544, 0.311], ["Ir", "16l", 0.1793, 0.6793, 0.1062]], "relaxed_in": "r²SCAN", "starting_structure": "a calculated one from the Materials Project", "slab": {"atoms": 140, "thickness_A": 15.9, "surface_cell": {"a": 14.87, "b": 14.87, "gamma": 115.4}}}, "values": {"mean_surface_energy_J_per_m2": 1.36, "work_function_eV": [3.06, 2.84], "mean_tensile_surface_stress_averaged_over_directions_N_per_m": 1.4, "outer_atoms_move_out_from_slab_middle_A": [{"Ir": -0.42}, {"Ir": -1.06}]}, "ground_state": {"method": "r²SCAN", "program": "dft", "energy_above_hull_meV_per_atom": 22, "magnetic_order": "none"}, "notes_on_the_results": {"notes": ["Relaxing forms new Y–Ir bonds of 2.82 Å in place of severed ones.", "It moves Ir atoms by up to 1.1 Å, so the values are of a face that has rearranged, and may no longer end as it was cut.", "The cut breaks 24.0 Y–Ir (2.83 to 3.47 Å), 22.0 Y–Y (3.34 to 3.66 Å) and 1.5 Ir–Ir (3.05 to 3.36 Å) bonds per nm², for the two new faces together.", "Another cut of this face gives 1.36 J/m², as the mean of its two sides."]}, "run_times": {"this_property": ["The learned potential PET-OMat, first guess at the structure, which DFT may not use (70 atoms): 12 s on 4 vCPUs (AMD EPYC).", "The learned potential PET-OMat, screening and relaxations of candidate slabs, 6 runs: from 9 s (at most 112 atoms) to 5.9 min (at most 149 atoms, 5 faces) on 16 vCPUs (AMD EPYC), summing to 13 min.", "r²SCAN relaxation in a fixed cell, 4 runs (cell with vacuum): from 2.9 min (70 atoms, 16 k-points, 6 steps) to 9.4 min (140 atoms, 9 k-points, 6 steps) on 16 vCPUs, summing to 23 min.", "r²SCAN relaxation in a fixed cell, 2 runs (140 atoms, 12 k-points, cell with vacuum): 13 min (6 steps) and 17 min (10 steps) on 32 vCPUs (Intel Xeon).", "r²SCAN single point, 9 runs: from 93 s (70 atoms, 25 k-points, cell with vacuum) to 22 min (140 atoms, 20 k-points, cell with vacuum) on 16 vCPUs (Intel Xeon), summing to 72 min.", "Together these used 44 vCPU-hours.", "These runs were for 6 cuts of its faces together."]}}